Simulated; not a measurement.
{"formula": "InV3O9", "space_group": "C2/c", "property": "spin–orbit splittings at the band edges", "method": {"name": "r²SCAN with spin–orbit coupling", "program": "dft", "known_error": "In our tests on 11 semiconductors with no atom heavier than tellurium, r²SCAN's split-off energies were typically 5% under the measured ones (in Carrier and Wei, arXiv:cond-mat/0403409), while its gaps are usually too narrow, and its spin splittings have had only one test against measurement (Sakano et al., arXiv:1205.3005)."}, "notes": ["The bands, and so the gap, were made self-consistent with spin–orbit coupling, with no atom moved.", "The crystal has an inversion, which with time reversal keeps every level twofold, so no band's spins are split.", "Coordinates of k are in the reciprocal axes of the conventional cell.", "The remaining notes are on the crystal's structure and ground state.", "In our tests on thirteen oxides of pentavalent V, the gap in r²SCAN was from 13% narrower than the measured one to 30% wider, and more often wider."], "structure": {"cell": {"a": 14.443, "b": 7.193, "c": 10.341, "beta": 125.92}, "sites": [["In", "4c", 0.25, 0.25, 0], ["V", "4e", 0, 0.4651, 0.25], ["V", "8f", 0.1159, 0.1016, 0.1773], ["O", "4a", 0, 0, 0], ["O", "8f", 0.0692, 0.3217, 0.193], ["O", "8f", 0.0967, 0.4039, 0.9025], ["O", "8f", 0.1534, 0.0296, 0.8324], ["O", "8f", 0.2252, 0.1266, 0.1666]], "relaxed_in": "r²SCAN", "starting_structure": "a calculated one from the Alexandria database"}, "values": {"r²SCAN_gap_without_the_coupling_eV": 3.06, "r²SCAN_gap_with_the_coupling_eV": 3.06, "valence_top_at": "near k = (0, 0.11, 0)", "conduction_bottom_at": "near k = (1, 0.22, 0)", "valence_spin_splitting_meV": 0, "valence_spin_splitting_coefficient_α_eV_Å": 0, "conduction_spin_splitting_meV": 0, "conduction_spin_splitting_coefficient_α_eV_Å": 0}, "ground_state": {"method": "r²SCAN", "program": "dft", "energy_above_hull_meV_per_atom": 0, "magnetic_order": "none"}, "notes_on_the_results": {"notes": ["Without the coupling, neither edge is a threefold level that lies clear of the other bands, so no split-off energy is given."]}, "run_times": {"this_property": ["r²SCAN+SOC single point with band energies (26 atoms, 24 k-points, with a search for the band edges over many further k-points): 24 s on 16 vCPUs (AMD EPYC)."]}}